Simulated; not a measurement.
{"film": "amorphous In–Ga–Zn oxide (In:Ga:Zn = 1:3:2)", "defect": "one H in an oxygen vacancy", "method": "Plane-wave PAW DFT in VASP 6.6.1, with the potentials In_d, Ga_d_GW, Zn, O and H, at 450 eV, in a periodic amorphous cell of about 72 metal atoms, made self-consistent at the one k-point (¼, ¼, ¼). Each run begins with a rough one in PBEsol, which in a charged cell gives a BRMIX warning, as it starts from neutral atoms. Every run is a single point at a structure that r²SCAN relaxed in our DFT code, in a cell that a learned potential had quenched. A defect's structure is a minimum from a search about one site. It needn't be the lowest there, nor its charge the stable one. The cell has one defect for about 100 O, and a uniform background cancels any charge. Its O are matched to the perfect film's by the least movement, which also names any vacant site, and a distance from the defect is from the nearest of that site and its H. r²SCAN and LAK are meta-GGAs, and HSE06 is a screened hybrid. A quadrupole coupling, as NMR sees it, is C_Q = eQV_zz/h, where V_zz is the largest principal value in size of the electric field gradient at the nucleus, with the atoms at rest and no spin. η is that tensor's asymmetry, from 0 to 1, and near 1 the sign of C_Q means little. Q is 2.85783 for ²H, −25.58 for ¹⁷O, 772 for ¹¹⁵In, 107 for ⁷¹Ga and 122 for ⁶⁷Zn, in mb (Pyykkö, Mol. Phys. 116, 1328, 2018), the last good to 8%. The cores are frozen, so their polarisation is left out. The atoms described are any H, any hydroxyl's O, the nearest metal to any H on metal and, where electrons are trapped, the nearby metal or pair of metals whose spheres gain most s electrons in r²SCAN. Beside an H, those must also match the metals that hold the electrons in our DFT code. If that leaves no O or no metal, the most changed one is added, which is that within 4 Å whose 1s level the defect moves most, up or down. In, Ga and Zn count as bonded to O within 2.65, 2.35 and 2.5 Å, and to H within 2.45, 2.2 and 2.25, and H to O within 1.3.", "film's_making": "The film is modelled by 8 cubic, periodic and stoichiometric cells of 168 atoms, with no surface and no hydrogen of their own. A learned potential cooled each from a melt, at 10 K/ps from 1,900 to 700 K, at no pressure. r²SCAN relaxed the cells to zero pressure, though a cube keeps a shear stress of about 1 GPa, and aged them: it put a vacancy (neutral, and +2) or a proton at each O, or a hydride beside each metal atom, relaxed, undid that and relaxed again, and kept any form that was over 0.04 eV lower with no O–O or metal–metal bond. A wider search can still find lower ones. A sputtered or ALD film isn't made so, and its structure may differ.", "known_errors": "Against PySCF's r²SCAN with all electrons in 11 small molecules, the gradients at In, Ga and Zn were on average 10 to 12% too small with the usual potentials, and 2 to 4% with semicore ones, which free the next s and p shells. With either they were about 4% too small at O, and 3% too large at H. In four cells of amorphous InGaZnO₄, semicore potentials raised In's by 10%, Ga's by 9% and Zn's by 4%. No value here is corrected for that. In five defects' cells with the usual potentials, a cutoff of 600 eV or four k-points moved an element's in r²SCAN by under 1% on average. No larger cell was tried, and no second code has repeated a film.", "lab_check": "Against seven measured couplings of Zn, Ga and O in crystalline oxides and hydroxides, r²SCAN's median miss was 20%, which misses our bar of 15%, LAK's 20% and HSE06's 18%. r²SCAN's were 20 to 26% too small at three Ga, 43% at the one Zn, and up to 17% too large at three O. With semicore potentials, which we tried afterwards, its median miss was 18%. We found none at In or H, or in a film.", "series": "Quadrupole couplings: single H atoms in oxygen vacancies in amorphous In–Ga–Zn oxide (In:Ga:Zn = 1:3:2)", "cell": {"name": "cell 3, site 119", "atoms_with_no_defect": "In12 Ga36 Zn24 O96", "side_Å": 12.78, "film's_density_g/cm³": 5.48}, "charge": "+1", "hydrogen_is": "H on metal", "metals_about_the_vacant_site_in_the_perfect_film": "InGaZn", "atoms_within_4_Å_of_the_defect_or_described_below,_by_their_numbers_in_this_cell,_xyz_in_Å": "the vacant site: -0.24 0.28 0.01; H 167: 0.00 0.00 0.00; Zn 69: -0.32 0.25 -1.67; Ga 46: 1.28 -0.78 0.82; O 107: -2.64 0.10 -0.19; In 7: -2.09 1.87 0.85; O 127: 1.29 1.68 -1.72; O 150: 2.54 -0.87 -0.69; O 113: 0.87 -2.57 0.61; O 137: 2.51 1.03 1.06; O 142: 1.02 -0.60 2.69; Ga 44: 2.74 1.03 -0.78; O 145: -0.57 3.27 0.65; Ga 14: -2.63 -1.67 0.35; O 132: -1.17 1.58 2.72; O 134: -1.81 0.91 -2.67; O 162: 0.67 -0.72 -3.05; Zn 66: -0.91 -0.47 3.13; O 146: -1.98 -1.66 2.02; Zn 57: 0.45 3.43 -1.02; Ga 38: -3.45 0.96 -1.67; Zn 56: 2.19 -1.82 -2.36; O 136: -1.93 -3.10 -0.70; O 165: -2.94 2.67 -1.16", "nuclei": [{"nucleus": "²H of atom 167", "is": "an H on metal", "neighbours_(and_how_many_O_each_metal_has)": "Ga at 1.71 Å (4 O), Zn at 1.72 Å (3 O); nearest O at 2.65 and 2.73 Å", "C_Q_MHz": {"r²SCAN": 0.066, "LAK": 0.068, "HSE06": 0.069}, "η": {"r²SCAN": 0.31, "LAK": 0.32, "HSE06": 0.31}}, {"nucleus": "¹⁷O of atom 137", "is": "the most changed O within 4 Å", "neighbours_(and_how_many_O_each_metal_has)": "Ga at 1.86 Å (4 O), Ga at 1.88 Å (4 O), Ga at 2.20 Å (4 O)", "from_the_defect_Å": 2.91, "in_the_perfect_film": "Ga at 1.83 Å (4 O), Ga at 1.84 Å (4 O)", "moved_from_there_Å": 0.3, "in_the_perfect_film_in_r²SCAN": {"C_Q_MHz": 4.41, "η": 0.77}, "C_Q_MHz": {"r²SCAN": 4.28, "LAK": 4.0, "HSE06": 4.4}, "η": {"r²SCAN": 0.57, "LAK": 0.59, "HSE06": 0.58}}, {"nucleus": "⁷¹Ga of atom 46", "is": "the nearest metal to an H on metal", "neighbours": "O at 1.85, 1.89, 1.97 and 2.20 Å; H at 1.71 Å; nearest metal Ga at 2.82 Å", "from_the_defect_Å": 1.71, "in_the_perfect_film": "O at 1.84, 1.84, 1.89 and 1.95 Å; nearest metal Ga at 2.93 Å", "moved_from_there_Å": 0.21, "in_the_perfect_film_in_r²SCAN": {"C_Q_MHz": 18.6, "η": 0.23}, "C_Q_MHz": {"r²SCAN": 19.4, "LAK": 19.4, "HSE06": 20.4}, "η": {"r²SCAN": 0.47, "LAK": 0.48, "HSE06": 0.47}}], "other_atoms_within_4_Å": {"columns": "the atom (and its neighbours), its distance from the defect in Å, C_Q in MHz in the perfect film in r²SCAN, the same here in r²SCAN, LAK and HSE06, and η here in r²SCAN", "rows": ["Zn 69 (3 O and 1 H, was 3 O) 1.69 51.8 23.6 24.1 24.1 0.48", "O 107 (InGa2) 2.41 5.20 5.20 4.95 5.39 0.64", "In 7 (5 O, was 6 O) 2.58 -177 -148 -146 -157 0.17", "O 127 (GaZn3, was GaZn2) 2.70 4.56 3.49 3.38 3.54 0.93", "O 150 (Ga2Zn2) 2.77 -2.43 -2.04 -2.00 -2.09 0.83", "O 113 (In2Ga) 2.78 5.39 5.58 5.30 5.81 0.84", "O 142 (InGaZn2) 2.93 -2.36 -2.40 -2.32 -2.50 0.75", "Ga 44 (4 O) 3.03 18.8 21.1 21.3 22.2 0.74", "O 145 (InGaZn) 3.07 4.45 5.05 4.64 5.31 0.51", "Ga 14 (4 O) 3.10 17.7 16.3 16.4 17.0 0.66", "O 132 (InGaZn, was InGa2Zn) 3.14 -2.63 -2.80 -2.71 -2.94 0.47", "O 134 (Ga2Zn) 3.17 4.34 4.71 4.45 4.86 0.64", "O 162 (GaZn3) 3.21 3.00 -2.79 -2.67 -2.93 0.85", "Zn 66 (5 O) 3.28 18.9 17.2 17.5 17.5 0.82", "O 146 (GaZn2) 3.28 -3.58 -3.49 -3.27 -3.68 0.85", "Zn 57 (4 O) 3.38 13.8 12.3 12.5 12.6 0.48", "Ga 38 (5 O) 3.69 -24.6 -28.6 -28.8 -29.9 0.08", "Zn 56 (4 O) 3.70 19.4 17.9 18.3 18.2 0.60", "O 136 (In2Ga2) 3.72 3.89 3.85 3.63 3.98 0.65", "O 165 (In2GaZn) 3.79 -2.26 2.98 2.82 3.09 0.92"]}, "run_times": ["r²SCAN ground state, with core levels and field gradients, in VASP, 2 runs (168 atoms): 619 to 757 s each on 16 vCPUs (AMD EPYC, Intel Xeon).", "LAK ground state, with core levels and field gradients, in VASP (168 atoms): 969 s on 16 vCPUs (AMD EPYC).", "HSE06 ground state, with core levels and field gradients, in VASP (168 atoms): 3,459 s on 16 vCPUs (AMD EPYC)."]}